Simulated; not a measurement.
{"formula": "LiPuNS", "space_group": "R-3m", "property": "Bader charges", "method": {"name": "r²SCAN, with Bader's analysis of the density", "program": "our DFT code", "known_error": "In our tests on over 100 crystals, our DFT code's and VASP's mean charges of an element differed by 0.01 e in the median, and by about 0.3 e at most, in perchlorates, where our DFT code's match a calculation with all the electrons."}, "notes": ["A Bader charge is not an oxidation state: in a salt it's usually smaller, and in an alloy it also counts how the atoms share the space.", "Our own script averages the atoms' charges, and gives any maximum of the density on a bond between two like atoms of a non-metal or metalloid to those atoms.", "The remaining notes are on the crystal's structure and ground state.", "A partly filled 5f shell has several states in r²SCAN, and a calculation can end in one that is up to 0.1 eV per atom above the lowest, with another gap and another ranking of the magnetic orders.", "r²SCAN puts the filled 5f levels of plutonium too high and the empty ones too low, so the real gap may be much wider than r²SCAN's. Spin–orbit coupling, which is left out, splits the 5f bands of plutonium, and may change the band gap markedly.", "r²SCAN can choose the wrong magnetic order, or give one to a crystal that really has none."], "caution": "The crystal's structure or ground state is in some doubt; see the notes after the results.", "structure": {"cell": {"a": 3.877, "c": 29.866}, "sites": [["Li", "6c", 0, 0, 0.1952], ["Pu", "6c", 0, 0, 0.38], ["N", "6c", 0, 0, 0.305], ["S", "6c", 0, 0, 0.1115]], "relaxed_in": "r²SCAN", "starting_structure": "a calculated one from the Alexandria database"}, "values": {"mean_charges_e": {"Li": 0.87, "Pu": 2.06, "N": -1.47, "S": -1.46}, "mean_basin_volumes_Å3": {"Li": 3.4, "Pu": 17.6, "N": 13.3, "S": 30.5}}, "ground_state": {"method": "r²SCAN", "program": "our DFT code", "energy_above_hull_meV_per_atom": null, "magnetic_order": "ferromagnetic"}, "notes_on_the_results": {"notes": ["The remaining notes are on the crystal's structure and ground state.", "The ground state's moments on plutonium are the spins alone, without the orbital moments that spin–orbit coupling brings. The real moments on plutonium, and their order, may be quite different, or they may vanish.", "An order of the f orbitals strains the crystal by up to 0.5% and shifts atoms by up to 0.04 Å, which is averaged out in the structure that is given.", "The f electrons can settle in several states here, and a plain start needn't reach the lowest. So after a first relaxation and search of the magnetic orders, our DFT code searched for it, on coarse settings and with no symmetry imposed. The r²SCAN structure and order were then found again, starting from that search's orbitals, which may have less symmetry than the structure that is given. A lower state may still exist, as in a larger cell. The crystal isn't compared with competing phases, since their orbitals weren't searched in that way. The ground state wasn't run with spin–orbit coupling, since such a run can't be started from chosen orbitals here."]}, "run_times": {"this_property": ["Our DFT code, r²SCAN single point with Bader charges (8 atoms, 320 k-points, spin-polarised): 11 min on 4 vCPUs (Intel Xeon)."]}}